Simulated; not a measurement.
{"formula": "NaAlSi3O8", "space_group": "Pc", "property": "electric field gradients and quadrupole couplings", "method": {"name": "r²SCAN", "program": "dft", "known_error": "In our tests on 74 crystals, 83 quadrupole couplings of various elements lay typically 10% from the measured ones, and within 25% four times in five, though small ones can be far off."}, "notes": ["The gradients are for atoms at rest. Vzz is the tensor's principal value of largest size. A coupling is the size of eQVzz/h, for the isotope's tabulated quadrupole moment Q (Stone, IAEA, INDC(NDS)-0833, 2021). A site's number counts its element's sites in the structure's order.", "The remaining notes are on the crystal's structure and ground state.", "The gap in r²SCAN is typically 20 to 30% too narrow, by our tests."], "caution": "Some of these results are doubtful; see the notes after them.", "values": {"sites": {"Na": {"Vzz_1e21_V_per_m2": 1.9, "asymmetry": 0.96, "isotope": "23Na", "quadrupole_coupling_size_MHz": 4.77, "highest_NQR_line_MHz": 2.73}, "Al": {"Vzz_1e21_V_per_m2": 0.27, "asymmetry": 0.58, "Vzz_axis": "at 84° to its shortest bond (to O)", "isotope": "27Al", "quadrupole_coupling_size_MHz": 0.955, "highest_NQR_line_MHz": 0.271}, "Si1": {"Vzz_1e21_V_per_m2": -1.77, "asymmetry": 0.43}, "Si2": {"Vzz_1e21_V_per_m2": -2.23, "asymmetry": 0.4}, "Si3": {"Vzz_1e21_V_per_m2": -2.01, "asymmetry": 0.94}, "O1": {"Vzz_1e21_V_per_m2": 5.77, "asymmetry": 0.41, "isotope": "17O", "quadrupole_coupling_size_MHz": 3.57, "highest_NQR_line_MHz": 1.04}, "O2": {"Vzz_1e21_V_per_m2": 6.44, "asymmetry": 0.11, "isotope": "17O", "quadrupole_coupling_size_MHz": 3.99, "highest_NQR_line_MHz": 1.19}, "O3": {"Vzz_1e21_V_per_m2": 8.49, "asymmetry": 0.34, "isotope": "17O", "quadrupole_coupling_size_MHz": 5.26, "highest_NQR_line_MHz": 1.54}, "O4": {"Vzz_1e21_V_per_m2": 8.24, "asymmetry": 0.48, "isotope": "17O", "quadrupole_coupling_size_MHz": 5.1, "highest_NQR_line_MHz": 1.47}, "O5": {"Vzz_1e21_V_per_m2": 8.84, "asymmetry": 0.01, "isotope": "17O", "quadrupole_coupling_size_MHz": 5.47, "highest_NQR_line_MHz": 1.64}, "O6": {"Vzz_1e21_V_per_m2": 8.23, "asymmetry": 0.36, "isotope": "17O", "quadrupole_coupling_size_MHz": 5.1, "highest_NQR_line_MHz": 1.49}, "O7": {"Vzz_1e21_V_per_m2": 5.94, "asymmetry": 0.55, "isotope": "17O", "quadrupole_coupling_size_MHz": 3.68, "highest_NQR_line_MHz": 1.05}, "O8": {"Vzz_1e21_V_per_m2": 5.94, "asymmetry": 0.53, "isotope": "17O", "quadrupole_coupling_size_MHz": 3.67, "highest_NQR_line_MHz": 1.05}}}, "structure": {"cell": {"a": 8.218, "b": 4.804, "c": 11.738, "beta": 132.42}, "sites": [["Na", "2a", 0, 0.2153, 0], ["Al", "2a", 0.1312, 0.3662, 0.3358], ["Si", "2a", 0.458, 0.0915, 0.6537], ["Si", "2a", 0.5194, 0.4187, 0.339], ["Si", "2a", 0.8316, 0.1365, 0.652], ["O", "2a", 0.2232, 0.2145, 0.5064], ["O", "2a", 0.3449, 0.4869, 0.3527], ["O", "2a", 0.4086, 0.1997, 0.1966], ["O", "2a", 0.591, 0.3012, 0.8026], ["O", "2a", 0.6187, 0.0268, 0.6232], ["O", "2a", 0.749, 0.2871, 0.4948], ["O", "2a", 0.9639, 0.3528, 0.7937], ["O", "2a", 0.9796, 0.125, 0.1842]], "relaxed_in": "r²SCAN", "starting_structure": "a calculated one from the Alexandria database"}, "ground_state": {"method": "r²SCAN", "program": "dft", "energy_above_hull_meV_per_atom": 0, "magnetic_order": "none"}, "notes_on_the_results": {"notes": ["By Löwdin's projections, Al's p orbital along the axis of Vzz holds 0.39 electrons, and the two across it 0.38 each on average. These counts move charge from anions to cations, so they compare only between sites with like neighbours, and to about 0.03 electron. In our tests an imbalance of under 0.2 electron followed the gradient poorly.", "Where the asymmetry is near 1, Vzz's sign and axis say little."]}, "run_times": {"this_property": ["r²SCAN single point with electric field gradients (26 atoms, 120 k-points): 16 s on 16 vCPUs (Intel Xeon).", "r²SCAN single point (26 atoms, 120 k-points): 20 s on 16 vCPUs (Intel Xeon).", "Together these used 9.6 vCPU-minutes."]}}